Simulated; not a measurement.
{"material": "amorphous SiO₂/largely crystalline HfO₂ with an oxide layer of 75% Dy and 25% Gd", "family": "dipole layers between amorphous silica and largely crystalline hafnia", "design": {"dopant": "Gd", "codopant": "Dy", "share": 75}, "added_cations_1e14_per_cm2": {"Dy": 5.44, "Gd": 1.81}, "method": "Learned potentials made this structure. NEP89 quenched the two films, and PET-MAD relaxed them, and then, with every mass set to 25 u, melted the middle of the stack at 5000 K, held it at 3200 K for 4.5 ps, cooled it to 1400 K in 9 ps and then to 100 K, and relaxed it. r²SCAN in VASP at 420 eV (PAW, Γ point, dipole correction) then relaxed it for up to 12 steps, towards 0.12 eV/Å. Atoms tagged 0 stayed where the potentials put them, and those tagged 2 moved as one body. A threshold shift is the vacuum step of a blank, which is the same stack with a layer of HfO₂, less this stack's. The learned potential is poor for open 4f shells, so it melted Y in place of Dy, and only the DFT relaxation tells the two apart. There Dy is trivalent, with its 4f electrons held in the core, so their levels are left out of the gap. The learned potential is poor for open 4f shells, so it melted Y in place of Gd, and only the DFT relaxation tells the two apart. There Gd is trivalent, with its 4f electrons held in the core, so their levels are left out of the gap. Our DFT code has no PAW file of Eu, Gd or Yb with 4f in the core, so VASP calculated these cells. The undoped ones are our DFT code's.", "check_against_measurements": "This method missed its check: for six elements, differences between mean shifts were 0.32 V off, where 0.25 was allowed and predicting no change gives 0.44. That supports a large change's direction, and not its size. The other quantities are unchecked. Measured with Dy alone, in other stacks: about −0.25 V from a 1 nm cap, of which an unknown share reached the interface (Van Elshocht et al., Journal of Vacuum Science and Technology B 27, 209, 2009). Measured with Gd alone, in other stacks: about −0.35 V from a cap of unknown dose, though +0.11 V without the gate's silicon overlayer (Caraveo-Frescas et al., Applied Physics Letters, 2012).", "limits": "There is no silicon channel, gate metal or fixed charge, and the layer was put at the interface by hand. The potentials have no explicit long-range electrostatics. PET-MAD's energies favour large dipoles more than r²SCAN's do, so it probably exaggerates differences between layers. The slab's free faces can set its gap. The melt's height is fixed by an assumed volume for each oxide, which the added thickness mostly repeats.", "note": "This is one small glass. Its step scatters from glass to glass by 0.6 to 1.2 V, depending on the layer, so only the mean of many is a prediction. A state's shares are of its weight inside VASP's PAW spheres, and another division would give other shares.", "caution": "Some of these results are doubtful; see the notes after them.", "zero_of_the_shifts": "The blank only adds HfO₂ to HfO₂, which should shift nothing, yet its vacuum step lies 0.26 ± 0.05 V from that of the stack with no layer, for an unknown cause. So the zero of these shifts is unsure by about that much, and those from the blank were mostly more negative than the measured ones.", "threshold_shift_of_all_cells_V": {"mean": -0.451, "standard_error": 0.075, "cells": 128, "mean_from_the_stack_with_no_layer": -0.186}, "r2SCAN": {"vacuum_step_hafnia_less_silica_eV": -0.948, "slab_gap_eV": 4.468, "highest_filled_state_shares": {"O": 0.92, "Si": 0.0, "Hf": 0.04, "Dy": 0.02, "Gd": 0.02}, "lowest_empty_state_shares": {"O": 0.19, "Si": 0.02, "Hf": 0.55, "Dy": 0.21, "Gd": 0.04}, "threshold_shift_V": -0.729, "largest_force_left_eV_per_angstrom": 0.144, "dopants": {"Dy": {"effective_coordination_number": 5.03, "oxygen_bond_angstrom": 2.269, "share_of_its_oxygens_on_Si": 0.54, "share_of_its_oxygens_on_Hf": 0.5}, "Gd": {"effective_coordination_number": 5.99, "oxygen_bond_angstrom": 2.349, "share_of_its_oxygens_on_Si": 0.23, "share_of_its_oxygens_on_Hf": 0.77}}, "Si_O_Si_bridges": 42, "oxygens_on_one_Si": 12, "O_O_bonds": 0}, "structure_from_the_learned_potentials": {"cell_angstrom": [10.5, 10.5, 29.0], "elements": "O O O O Si O O Si Si Si O O Si O O O O Si Si O O O O O Si Si O Si O O O O O Si Si Si O Si Si Si Si O O O O O O Si O O O O O O O O O O Si Si Si O O Si O O Si O O O Si O O O Hf O O Hf O O O Hf O O Hf O Hf Hf O O O O Hf Hf Hf O O O Hf Hf O O O O O O O Hf Hf Hf Hf O O Hf Hf O O O O Hf O O Hf Hf O Hf O Hf O O O Hf O O O O O O Hf O O O O O O O Dy O Dy O Dy O O Gd O O Dy Dy O Gd O O Dy O", "tags": "01001011111001110110111010011010100000000111001001101010000100000110111021211212122221222112111221122222221111111222111112112112121212122222121111111111111111111111", "positions_angstrom": [[6.782, 2.084, 7.34], [0.058, 6.262, 12.987], [2.41, 1.189, 8.137], [6.141, 0.869, 5.1], [1.033, 8.907, 10.709], [6.708, 7.78, 6.368], [5.146, 7.874, 12.053], [0.402, 1.229, 10.996], [10.177, 5.223, 9.697], [6.507, 8.701, 11.964], [0.984, 5.898, 10.383], [4.824, 8.987, 5.221], [7.979, 6.825, 6.786], [5.414, 2.455, 11.933], [4.787, 5.732, 9.993], [10.011, 8.425, 10.312], [10.348, 5.186, 8.022], [2.941, 1.93, 9.506], [8.652, 7.662, 9.759], [9.706, 1.882, 7.742], [1.546, 2.116, 10.315], [7.295, 8.472, 13.367], [8.851, 6.089, 10.104], [5.014, 4.557, 7.537], [5.356, 1.084, 11.046], [10.426, 5.354, 6.406], [1.465, 5.712, 5.954], [9.458, 3.369, 12.156], [1.895, 9.195, 9.356], [2.702, 5.34, 8.232], [9.973, 3.912, 10.691], [10.083, 3.88, 5.85], [10.477, 2.023, 12.361], [9.359, 0.531, 8.576], [7.016, 2.098, 5.727], [4.957, 0.007, 5.828], [5.346, 5.989, 5.278], [6.513, 0.741, 8.197], [1.21, 9.049, 7.86], [5.143, 7.518, 5.888], [9.977, 2.309, 6.196], [7.408, 8.338, 10.603], [7.926, 2.975, 11.836], [9.508, 3.95, 13.67], [9.336, 6.486, 5.911], [7.905, 10.429, 8.215], [3.833, 0.937, 10.487], [2.366, 6.455, 7.105], [0.948, 1.643, 5.861], [5.98, 10.353, 11.984], [6.244, 1.16, 9.713], [7.331, 5.355, 6.976], [0.998, 10.328, 11.563], [8.602, 1.874, 5.387], [3.726, 3.331, 9.384], [1.222, 7.476, 7.65], [6.362, 3.542, 5.327], [3.753, 7.246, 6.751], [2.174, 0.802, 6.541], [1.259, 6.358, 11.946], [5.979, 4.816, 6.256], [10.334, 9.829, 8.135], [5.356, 10.391, 7.426], [4.13, 4.898, 8.853], [1.809, 9.721, 6.513], [1.78, 7.902, 11.711], [6.608, 3.274, 12.74], [3.577, 0.885, 5.72], [9.586, 0.922, 10.122], [6.316, 4.867, 12.954], [9.742, 0.092, 15.471], [8.545, 7.534, 8.106], [7.637, 5.55, 22.074], [9.742, 9.806, 16.921], [2.385, 6.67, 22.37], [2.426, 6.765, 20.268], [9.497, 6.897, 15.705], [9.387, 1.418, 22.372], [9.384, 4.036, 19.046], [7.634, 8.077, 21.882], [0.589, 1.241, 18.403], [4.135, 4.086, 23.47], [4.127, 2.829, 21.887], [5.885, 8.042, 23.833], [2.384, 1.421, 22.372], [5.889, 7.297, 20.271], [5.887, 6.668, 22.365], [4.134, 9.335, 23.468], [2.388, 5.236, 23.9], [9.278, 1.633, 20.273], [2.082, 9.19, 19.782], [0.632, 8.076, 21.884], [7.771, 7.965, 19.727], [2.407, 0.205, 18.568], [5.866, 0.469, 17.993], [5.888, 5.234, 23.894], [0.633, 2.827, 21.889], [5.528, 9.682, 16.411], [0.618, 8.147, 16.138], [5.886, 1.419, 22.37], [9.386, 2.791, 23.842], [2.383, 8.043, 23.84], [5.885, 10.483, 23.897], [2.386, 10.485, 23.898], [4.135, 0.304, 22.078], [7.635, 2.826, 21.886], [3.72, 1.664, 17.818], [9.356, 5.572, 17.517], [7.593, 2.976, 19.668], [0.639, 2.87, 19.707], [4.013, 8.006, 19.764], [0.326, 7.049, 17.927], [2.174, 9.352, 16.987], [0.635, 9.332, 23.469], [7.636, 9.331, 23.467], [9.386, 10.481, 23.898], [4.523, 4.26, 16.946], [5.925, 1.706, 19.96], [4.434, 6.993, 18.049], [9.22, 0.288, 18.67], [9.381, 6.737, 20.283], [7.636, 0.302, 22.08], [4.026, 2.569, 16.04], [5.951, 5.6, 17.414], [9.384, 8.04, 23.836], [0.652, 7.737, 19.808], [2.062, 4.026, 19.222], [7.637, 4.085, 23.467], [2.058, 7.0, 15.452], [9.384, 5.234, 23.896], [6.192, 4.31, 19.134], [0.636, 4.083, 23.473], [2.391, 1.585, 20.229], [5.884, 2.794, 23.838], [5.872, 1.747, 16.369], [0.636, 0.3, 22.079], [0.637, 5.549, 22.08], [2.384, 2.793, 23.844], [9.387, 6.668, 22.367], [4.127, 8.079, 21.884], [7.325, 9.748, 18.794], [4.134, 5.552, 22.079], [10.477, 1.547, 15.473], [7.655, 6.709, 18.17], [4.379, 9.833, 18.923], [3.794, 0.943, 14.66], [8.55, 2.876, 15.593], [7.862, 1.743, 18.025], [4.55, 5.893, 12.055], [2.476, 5.504, 12.631], [1.688, 1.247, 14.121], [2.352, 3.172, 14.933], [10.253, 4.298, 16.331], [4.043, 3.237, 19.552], [6.769, 2.556, 14.161], [0.302, 9.647, 14.651], [7.634, 6.556, 14.519], [0.989, 5.064, 14.645], [5.78, 6.727, 15.659], [6.088, 0.353, 14.614], [8.238, 0.477, 15.084], [7.64, 4.827, 16.383], [4.028, 8.063, 16.238], [9.638, 9.179, 19.735]]}, "structure_after_r2SCAN": {"cell_angstrom": [10.5, 10.5, 29.0], "elements": "O O O O Si O O Si Si Si O O Si O O O O Si Si O O O O O Si Si O Si O O O O O Si Si Si O Si Si Si Si O O O O O O Si O O O O O O O O O O Si Si Si O O Si O O Si O O O Si O O O Hf O O Hf O O O Hf O O Hf O Hf Hf O O O O Hf Hf Hf O O O Hf Hf O O O O O O O Hf Hf Hf Hf O O Hf Hf O O O O Hf O O Hf Hf O Hf O Hf O O O Hf O O O O O O Hf O O O O O O O Dy O Dy O Dy O O Gd O O Dy Dy O Gd O O Dy O", "tags": "01001011111001110110111010011010100000000111001001101010000100000110111021211212122221222112111221122222221111111222111112112112121212122222121111111111111111111111", "positions_angstrom": [[6.782, 2.084, 7.34], [0.034, 6.13, 12.838], [2.41, 1.189, 8.137], [6.141, 0.869, 5.1], [1.014, 8.929, 10.712], [6.708, 7.78, 6.368], [5.043, 7.886, 11.877], [0.376, 1.273, 10.955], [10.156, 5.244, 9.67], [6.43, 8.669, 11.837], [0.984, 5.92, 10.293], [4.824, 8.987, 5.221], [7.979, 6.825, 6.786], [5.328, 2.449, 11.843], [4.793, 5.743, 9.977], [9.984, 8.473, 10.318], [10.348, 5.186, 8.022], [2.915, 1.951, 9.491], [8.647, 7.688, 9.746], [9.706, 1.882, 7.742], [1.509, 2.162, 10.271], [7.19, 8.38, 13.235], [8.847, 6.122, 10.118], [5.014, 4.557, 7.537], [5.284, 1.069, 10.986], [10.426, 5.354, 6.406], [1.465, 5.712, 5.954], [9.36, 3.362, 12.046], [1.889, 9.191, 9.36], [2.702, 5.34, 8.232], [9.918, 3.917, 10.61], [10.083, 3.88, 5.85], [10.434, 2.076, 12.3], [9.359, 0.531, 8.576], [7.016, 2.098, 5.727], [4.957, 0.007, 5.828], [5.346, 5.989, 5.278], [6.513, 0.741, 8.197], [1.21, 9.049, 7.86], [5.143, 7.518, 5.888], [9.977, 2.309, 6.196], [7.361, 8.357, 10.503], [7.868, 2.852, 11.673], [9.281, 3.986, 13.536], [9.336, 6.486, 5.911], [7.905, 10.429, 8.215], [3.76, 0.913, 10.454], [2.366, 6.455, 7.105], [0.948, 1.643, 5.861], [5.921, 10.322, 11.872], [6.191, 1.18, 9.68], [7.331, 5.355, 6.976], [1.008, 10.384, 11.535], [8.602, 1.874, 5.387], [3.719, 3.335, 9.373], [1.222, 7.476, 7.65], [6.362, 3.542, 5.327], [3.753, 7.246, 6.751], [2.174, 0.802, 6.541], [1.269, 6.327, 11.861], [5.979, 4.816, 6.256], [10.334, 9.829, 8.135], [5.356, 10.391, 7.426], [4.13, 4.898, 8.853], [1.809, 9.721, 6.513], [1.729, 7.906, 11.717], [6.578, 3.215, 12.6], [3.577, 0.885, 5.72], [9.558, 0.92, 10.118], [6.368, 4.825, 12.756], [9.687, -0.039, 15.11], [8.545, 7.534, 8.106], [7.509, 5.388, 21.619], [9.632, 9.629, 16.534], [2.257, 6.508, 21.916], [2.304, 6.626, 19.833], [9.444, 6.703, 15.404], [9.259, 1.256, 21.917], [9.249, 3.892, 18.735], [7.507, 7.915, 21.427], [0.46, 1.071, 17.994], [4.007, 3.924, 23.016], [3.999, 2.667, 21.432], [5.757, 7.88, 23.378], [2.257, 1.259, 21.917], [5.76, 7.152, 19.832], [5.759, 6.506, 21.91], [4.006, 9.173, 23.014], [2.26, 5.074, 23.445], [9.161, 1.46, 19.852], [1.944, 9.034, 19.312], [0.504, 7.914, 21.429], [7.646, 7.844, 19.313], [2.276, 0.068, 18.133], [5.724, 0.285, 17.679], [5.76, 5.072, 23.439], [0.505, 2.665, 21.434], [5.422, 9.489, 16.093], [0.526, 8.002, 15.754], [5.758, 1.256, 21.915], [9.258, 2.629, 23.387], [2.255, 7.881, 23.385], [5.757, 10.32, 23.442], [2.258, 10.322, 23.443], [4.007, 0.142, 21.623], [7.507, 2.664, 21.431], [3.537, 1.539, 17.402], [9.258, 5.478, 17.246], [7.504, 2.836, 19.258], [0.513, 2.7, 19.285], [3.873, 7.857, 19.335], [0.256, 6.924, 17.538], [2.072, 9.249, 16.537], [0.507, 9.17, 23.014], [7.508, 9.169, 23.012], [9.258, 10.319, 23.444], [4.458, 4.089, 16.67], [5.827, 1.544, 19.51], [4.329, 6.863, 17.635], [9.112, 0.135, 18.259], [9.25, 6.58, 19.816], [7.508, 0.14, 21.625], [3.972, 2.44, 15.683], [5.859, 5.473, 17.058], [9.257, 7.878, 23.382], [0.531, 7.612, 19.392], [1.889, 3.893, 18.803], [7.509, 3.922, 23.012], [1.967, 6.831, 15.138], [9.257, 5.072, 23.441], [6.138, 4.194, 18.76], [0.508, 3.921, 23.018], [2.25, 1.436, 19.796], [5.756, 2.632, 23.383], [5.767, 1.564, 16.121], [0.508, 0.138, 21.624], [0.51, 5.386, 21.625], [2.256, 2.631, 23.389], [9.26, 6.505, 21.912], [3.999, 7.916, 21.429], [7.222, 9.63, 18.405], [4.007, 5.39, 21.624], [10.455, 1.396, 15.195], [7.532, 6.635, 17.75], [4.228, 9.704, 18.555], [3.756, 0.821, 14.345], [8.465, 2.718, 15.447], [7.856, 1.654, 17.597], [4.553, 5.876, 12.033], [2.494, 5.458, 12.482], [1.662, 1.065, 13.862], [2.29, 3.032, 14.63], [10.177, 4.141, 16.153], [3.912, 3.148, 19.097], [6.673, 2.524, 14.033], [0.213, 9.5, 14.275], [7.624, 6.317, 14.222], [0.907, 4.887, 14.488], [5.654, 6.497, 15.254], [6.04, 0.178, 14.344], [8.203, 0.407, 14.727], [7.568, 4.707, 16.101], [3.946, 7.887, 15.813], [9.508, 9.024, 19.317]]}, "notes_on_the_results": {"known_limit": "Where our DFT code holds a lanthanide's 4f shell in the core, it uses pslibrary's PAW files with an added f projector. That projector was set by agreement with VASP, so a repeat in VASP isn't wholly independent. "}, "run_times": ["melt and quench of 2 cells with the learned potential PET-MAD, 64 runs (164 atoms): 3,601 to 6,739 s each on 4 vCPUs (AMD EPYC).", "r²SCAN relaxation in VASP, 128 runs (164 atoms): 1,107 to 6,938 s each on 16 vCPUs (AMD EPYC, Intel Xeon).", "HSE06 single point in VASP, 4 runs (164 atoms): 1,391 to 2,169 s each on 16 vCPUs (AMD EPYC, Intel Xeon)."]}